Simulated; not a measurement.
{"formula": "Li4Ce3Ge4", "space_group": "Immm", "property": "a calculation that gave no result", "of": {"calculation": "the analysis of the Fermi level"}, "method": {"name": "the analysis of the Fermi level, for the crystal as relaxed in r²SCAN", "program": "dft"}, "notes": ["The remaining notes are on the crystal's structure and ground state.", "r²SCAN leaves the 4f electron of trivalent Ce at the Fermi level, which can make an insulator a metal. A partly filled 4f shell has several states in r²SCAN, and a calculation can end in one that is up to 0.1 eV per atom above the lowest.", "r²SCAN can give a metal moments that are too large, or that the real one lacks, and can choose the wrong order."], "caution": "The crystal's structure or ground state is in some doubt; see the notes after the results.", "structure": {"cell": {"a": 4.458, "b": 6.872, "c": 14.715}, "sites": [["Li", "8l", 0, 0.3102, 0.3291], ["Ce", "2a", 0, 0, 0], ["Ce", "4j", 0.5, 0, 0.3672], ["Ge", "4h", 0, 0.1831, 0.5], ["Ge", "4i", 0, 0, 0.213]], "relaxed_in": "r²SCAN", "starting_structure": "a measured one from the Crystallography Open Database"}, "ground_state": {"method": "r²SCAN", "program": "dft", "energy_above_hull_meV_per_atom": 0, "magnetic_order": "antiferromagnetic", "kind_of_order_is_decided_in_this_method": false}, "notes_on_the_results": {"notes": ["The DFT code has no result, since this run didn't finish.", "The remaining notes are on the crystal's structure and ground state.", "The magnetic order is undecided, since the lowest states are too close to rank with confidence.", "The magnetic order is in doubt, since the runs that ranked the orders may have filled the orbitals differently.", "In its magnetic order, a distortion shifts atoms by up to 0.02 Å, which is averaged out in the structure that is given."]}, "run_times": {"this_calculation": ["r²SCAN single point with density of states, with its SCF unconverged, 3 runs (22 atoms, 810-point k-mesh for the density of states, spin-polarised): from 7.8 min (150 k-points) to 2.0 h (448 k-points) on 16 vCPUs (AMD EPYC), summing to 3.2 h.", "r²SCAN single point with density of states (22 atoms, 150 k-points, 810-point k-mesh for the density of states, spin-polarised): 30 min on 32 vCPUs (AMD EPYC).", "r²SCAN single point with density of states, out of memory (22 atoms, 448 k-points, 810-point k-mesh for the density of states, spin-polarised): 5 s on 32 vCPUs (AMD EPYC).", "Together these used 68 vCPU-hours."]}}